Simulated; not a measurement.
{"material": "amorphous Ge₃₀Te₃₇Se₃₃", "family": "infrared chalcogenide glasses", "design": {"base": "Se", "second": "Te", "second_percent": 37, "third": "Ge", "third_percent": 30, "fourth": null, "fourth_percent": 0}, "nominal_atomic_percent": {"Ge": 30.0, "Se": 33.0, "Te": 37.0}, "method": "A learned potential (a NEP) cooled 6 melts of about 100 atoms (starting temperature 1200 K) at 0.7 K/ps, under 0.3 GPa, and another, PET-MAD, annealed them. r²SCAN+rVV10 then relaxed each glass's atoms and volume at 0 K. The melts were cooled under a load, which was chosen to bring six trial glasses near their measured densities. So fast a quench leaves more disorder than a real glass has, and the composition may really crystallise or unmix. The cells were relaxed in r²SCAN+rVV10 at one k-point, without spin, first by VASP and then more tightly by our DFT code, which moved a cell's atoms by up to 1.49 Å. The density, the neighbours, the spectrum and HSE06's levels are our DFT code's, of the cells as it left them. The moduli, the formation energy and any dielectric constant are VASP's, of the cells as VASP had left them. A cell counts as relaxed if no force is over 0.15 eV/Å. A learned potential proposes how the ions follow a strain or a field, and directions in which it slides are pinned. That can leave one cell's modulus a fifth too high. The moduli are Voigt's averages, an upper bound. Neighbours are counted within 0.4 Å of the sum of their covalent radii but not across four-membered rings, and their means are over the atoms. The mean bond length averages each kind of bond's median. The formation energy is from the elements' crystals and molecules, whose runs had their own cutoff and k-meshes, with no correction. The electrons' responses are plain r²SCAN's. The spectrum is our DFT code's, of independent electrons on a 2×2×2 mesh, with the empty bands raised by HSE06's shift. Tauc's line is fitted where α is 100,000 to 400,000 per cm. The index is at 1550 nm, from that spectrum alone. The index leaves out the defects' absorption, below the Tauc gap or under 0.25 eV in r²SCAN. From that cut up to the foot of the range of Tauc's fit, or to 0.2 eV above the cut if that is higher, ε₂ is capped by a curve of Tauc's form, (1 − cut/E)², which is scaled to meet the spectrum there, so that ε₂ falls to zero with no step. That shape is a choice. The index's standard error holds the cut and the cap still. A nearly gapless cell's index can be a fifth from the others'. In plain r²SCAN the mean gap of the cells is 0.65 eV at Γ, but 0.60 eV on the spectrum's mesh, so a gap at Γ can overstate a cell's band gap.", "check_against_measurements": {"summary": "Against measurements on chalcogenide films and glasses, this method's mean error, and its root-mean-square error in a change, were: density 3% low and 4% (32 cases, and 1 with no value); Young's modulus 14% low and 20% (32 cases); index 7% high and 11% (18 cases); dielectric constant κ 4% high and 24% (8 cases, and 2 with no value); Tauc gap 22% low and 29% (27 cases). Over amorphous materials of all sorts, they were 1% high and 2% for 50 bond lengths, and 1% high and 13% for 53 coordination numbers. Between like materials the Tauc gap did no better than predicting no change. There were too few cases to judge dielectric constant κ. No formation energy or thermal conductivity was compared. The check didn't have the cap on the spectrum, or our DFT code's relaxation, spectra and levels, so the errors with those are untested.", "properties": {"density": {"bar": "met", "least_change_taken_as_resolved": "10%"}, "Young's modulus": {"bar": "missed, with an error in a change of 20%, against a bar of 13% and 44% for predicting no change", "least_change_taken_as_resolved": "22%"}, "refractive index": {"bar": "missed, with an error in a change of 11%, against a bar of 3.5% and 22% for predicting no change", "least_change_taken_as_resolved": "13%"}, "mean bond length": {"bar": "missed, with an error in a change of 2.7% among films, against a bar of 2% and 22% for predicting no change", "least_change_taken_as_resolved": "4%"}, "mean coordination number": {"bar": "missed, with an error in a change of 13% (15% among films), against a bar of 10% and 69% for predicting no change", "least_change_taken_as_resolved": "17%"}}, "failed": {"Tauc gap, between like materials": "an error in a change of 29%, against a bar of 9% and 24% for predicting no change"}}, "density_g_per_cm3": {"mean": 4.849, "standard_error": 0.028, "cells": 6}, "youngs_modulus_gpa": null, "refractive_index": {"mean": 3.259, "standard_error": 0.031, "cells": 6}, "tauc_gap_ev": {"mean": 0.893, "standard_error": 0.051, "cells": 6}, "mean_coordination": {"mean": 2.62, "standard_error": 0.007, "cells": 6}, "mean_bond_length_angstrom": {"mean": 2.521, "standard_error": 0.002, "cells": 6}, "formation_energy_ev_per_atom": {"mean": -0.062, "standard_error": 0.004, "cells": 6}, "reuss_lower_bound_on_youngs_modulus_gpa": null, "neighbours": {"Ge": {"Ge": {"number": 0.178, "median_distance_angstrom": 2.473}, "Se": {"number": 2.144, "median_distance_angstrom": 2.391}, "Te": {"number": 1.528, "median_distance_angstrom": 2.62}}, "Se": {"Ge": {"number": 1.949, "median_distance_angstrom": 2.391}, "Te": {"number": 0.106, "median_distance_angstrom": 2.564}}, "Te": {"Ge": {"number": 1.239, "median_distance_angstrom": 2.62}, "Se": {"number": 0.095, "median_distance_angstrom": 2.564}, "Te": {"number": 0.793, "median_distance_angstrom": 2.779}}}, "spectrum": {"note": "Near and below the gap it includes the defect states that so fast a quench leaves. There one cell's transition can dominate, and so coarse a mesh can exaggerate it.", "photon_energy_ev": [0.4, 0.9, 1.4, 1.9, 2.4, 2.9, 3.4, 3.9], "epsilon_2": [0.0, 0.185, 3.141, 6.594, 8.467, 9.01, 8.545, 8.507]}, "each_cells_hse06_gap_between_levels_at_gamma_ev": [1.034, 0.968, 1.171, 1.004, 0.94, 0.8], "hse06_shift_of_the_spectrum_ev": 0.394, "each_cells_refractive_index": [3.287, 3.256, 3.205, 3.152, 3.281, 3.37], "notes_on_the_results": {"why_null": "Values of youngs_modulus_gpa and reuss_lower_bound_on_youngs_modulus_gpa that aren't known to be sound are left out.", "remarks": ["Cell 1 gave no response to a field. As VASP had left it, its gap in r²SCAN is under 0.25 eV on the spectrum's finer mesh, which is too narrow for a finite field, and its response is left out.", "Cell 2 gave no response to a field. The electrons didn't reach self-consistency.", "Cell 4 gave no response to a field. As VASP had left it, its gap in r²SCAN is under 0.25 eV, which is too narrow for a finite field.", "HSE06's highest filled and lowest empty levels at Γ may be a defect's.", "HSE06's shift is how much further apart it puts the six levels on each side of the gap, on average, than r²SCAN does.", "Tauc's line is fitted to the cells' mean r²SCAN spectrum of independent electrons, raised by HSE06's shift, where α is 100,000 to 400,000 cm⁻¹.", "The cells that have a spectrum have a mean density of 4.849 g/cm³.", "The index depends on the place and the shape of its cut. With a linear ramp from 0.2 eV below the cut to 0.2 eV above it, in place of the cap, it would be 3.273."]}, "run_times": ["melt and quench on a learned NEP in LAMMPS, and an anneal on PET-MAD-S 1.6, 6 runs (100 atoms): 913 to 975 s each on 4 vCPUs (AMD EPYC).", "r²SCAN+rVV10 relaxation in our DFT code, 6 runs (100 atoms): 98 to 356 s each on 8 vCPUs (AMD EPYC).", "r²SCAN optical spectrum and HSE06 levels in our DFT code, 6 runs (100 atoms): 119 to 206 s each on 16 vCPUs (AMD EPYC, Intel Xeon)."]}